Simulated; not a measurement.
{"formula": "SrCa2Ge", "space_group": "Cmcm", "property": "relaxed structure and formation energy", "method": {"name": "r²SCAN", "program": "dft", "known_error": "On alloys and other crystals with few anions or none in our tests, it missed measured formation enthalpies by 0.05 eV per atom and volumes by 1.5% on average. Its competing phases and elements may have used any of our builds. Put on one zero, their energies agreed within 0.13 meV per atom in nine of ten, but about one magnetic run in fifty ended in another state."}, "notes": ["A learned potential took the relaxation's first steps, and DFT finished it. No distortion of lower symmetry was looked for, except any that an order of spins or orbitals brings, so the crystal may be unstable against one.", "The states at the Fermi level are averaged over about 0.1 eV.", "The formation energy is relative to fcc Sr (ferromagnetic in r²SCAN, unlike the real metal; the moments lower that metal by about 8 meV per Sr atom), fcc Ca and diamond Ge."], "structure": {"cell": {"a": 4.578, "b": 13.125, "c": 9.255}, "sites": [["Sr", "4c", 0, 0.0652, 0.25], ["Ca", "8f", 0, 0.3443, 0.0643], ["Ge", "4c", 0, 0.7535, 0.25]], "relaxed_in": "r²SCAN", "before_relaxation": {"source": "a calculated one from the Alexandria database", "space_group": "Cmcm", "cell": {"a": 4.644, "b": 13.037, "c": 9.246}, "sites": [["Sr", "4c", 0, 0.0633, 0.25], ["Ca", "8f", 0, 0.3455, 0.0615], ["Ge", "4c", 0, 0.7583, 0.25]]}}, "values": {"formation_energy_eV_per_atom": -0.479, "cohesive_energy_eV_per_atom": 2.94, "band_gap_eV": 0.0, "states_at_fermi_level_per_eV_per_atom": 0.21, "unenhanced_sommerfeld_coefficient_mJ_per_K2_per_mol_of_atoms": 0.48, "density_g_per_cm3": 2.87, "volume_Å3_per_atom": 34.76, "magnetic_order": "ferrimagnetic", "kind_of_order_is_decided_in_this_method": false, "net_moment_μB_per_formula_unit": 0.03, "dimensions_of_bonding": 3, "is_polar": false, "nearest_neighbours_Å": {"Ca–Ge": 3.1, "Sr–Ge": 3.37}, "neighbours": {"Sr": "2 Ge at 3.37 Å (86° apart) and 10 Ca (4 at 3.89, 2 at 4.05 and 4 at 4.07 Å)", "Ca": "3 Ge (2 at 3.10 and 1 at 3.18 Å), 3 Ca (1 at 3.44 and 2 at 3.58 Å) and 5 Sr (2 at 3.89, 1 at 4.05 and 2 at 4.07 Å)", "Ge": "6 Ca (4 at 3.10 and 2 at 3.18 Å) and 2 Sr at 3.37 Å"}, "energy_above_hull_meV_per_atom": null}, "notes_on_the_results": {"notes": ["The energy above the hull has no value, since the competing phases weren't searched for spins that no one atom holds, which could lower them too. Nor were the elements, so the formation energy may be too low. The crystal's state without spin lies at least 83 meV per atom above the hull, by our list of measured and predicted phases in the same method, and perhaps much more.", "The magnetic order is undecided, since the lowest states are too close to rank with confidence. The spin density's absolute value adds up to 0.96 μB per formula unit, and the moments within atomic spheres, without their signs, to 0.06. Before it's relaxed, this state lies 14.8 meV per atom below the one without spin. DFT often gives a metal weak moments that the real one lacks, so this one's may not be real.", "It has no gap, as the valence and conduction bands overlap, by at least 0.22 eV."]}, "run_times": {"relaxation_and_ground_state": ["The learned potential PET-MAD, first guess at the structure, which DFT may not use (8 atoms): 18 s on 4 vCPUs (AMD EPYC).", "r²SCAN single point, 4 runs (8 atoms): from 7 s (120 k-points, light settings) to 29 s (120 k-points, spin-polarised, light settings) on 4 vCPUs (AMD EPYC), summing to 72 s.", "r²SCAN relaxation (8 atoms, 144 k-points, 6 steps): 11 s on 16 vCPUs (AMD EPYC).", "r²SCAN single point, 17 runs: from 6 s (8 atoms, 48 k-points, light settings) to 2.2 min (8 atoms, 324 k-points, spin-polarised) on 4 vCPUs (Intel Xeon), summing to 13 min.", "r²SCAN relaxation (8 atoms, 144 k-points, spin-polarised, 4 steps): 63 s on 4 vCPUs (Intel Xeon).", "r²SCAN single point with band energies, 5 runs (8 atoms, 324 k-points, spin-polarised): from 1.7 min to 3.6 min (both of those: bands at 30 k-points) on 4 vCPUs (Intel Xeon), summing to 14 min.", "Together these used 2.0 vCPU-hours."]}}